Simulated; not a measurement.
{"formula": "Ba2Pt6SiSb", "space_group": "C2/m", "property": "relaxed structure and formation energy", "method": {"name": "r²SCAN", "program": "our DFT code", "known_error": "On alloys and other crystals with few anions or none in our tests, it missed measured formation enthalpies by 0.05 eV per atom and volumes by 1.5% on average. Its competing phases and elements may have used any of our builds. Put on one zero, their energies agreed within 0.13 meV per atom in nine of ten, but about one magnetic run in fifty ended in another state."}, "notes": ["A learned potential took the relaxation's first steps, and DFT finished it. No distortion of lower symmetry was looked for, except any that an order of spins or orbitals brings, so the crystal may be unstable against one.", "The values with spin–orbit coupling rest on a further run, with no atom moved. All the others leave it out. In our tests on six compounds, our DFT code and VASP differed by 0.01 eV per atom on average in the coupling's effect on the formation energy.", "The hull is built from a list of measured and predicted phases of these elements, in the same method. Most of those were relaxed by a learned potential and then loosely by DFT, which in a few left the potential's cell as it was.", "In our tests the cohesive energies of 22 transition metals missed by 0.4 eV per atom on average, and a compound carries its elements' errors in proportion.", "The states at the Fermi level are averaged over about 0.1 eV.", "A label such as Pt1 counts that element's sites, in the structure's order.", "Our list of phases has no other structure of this formula, so none was compared."], "values": {"formation_energy_eV_per_atom": -0.805, "energy_above_hull_meV_per_atom": 39, "cohesive_energy_eV_per_atom": 5.34, "band_gap_eV": 0.0, "states_at_fermi_level_per_eV_per_atom": 0.35, "unenhanced_sommerfeld_coefficient_mJ_per_K2_per_mol_of_atoms": 0.82, "density_g_per_cm3": 11.76, "volume_Å3_per_atom": 22.53, "magnetic_order": "none", "formation_energy_with_spin_orbit_eV_per_atom": -0.758, "band_gap_with_spin_orbit_eV": 0.0, "states_at_fermi_level_with_spin_orbit_per_eV_per_atom": 0.37, "dimensions_of_bonding": 3, "is_polar": false, "nearest_neighbours_Å": {"Pt–Si": 2.42, "Pt–Sb": 2.65, "Ba–Pt": 3.2}, "neighbours": {"Ba": "11 Pt at 3.20 to 3.71 Å and 2 Sb at 3.76 Å [1 more Sb at 4.17 Å]", "Pt1": "1 Si at 2.45 Å, 1 Sb at 2.67 Å, 4 Pt (2 at 2.68 and 2 at 2.76 Å) and 3 Ba (2 at 3.20 and 1 at 3.71 Å) [2 more Pt at 3.67 Å]", "Pt2": "1 Si at 2.42 Å, 1 Sb at 2.65 Å, 4 Pt at 2.68 to 2.94 Å and 4 Ba at 3.36 to 3.61 Å", "Si": "6 Pt (4 at 2.42 and 2 at 2.45 Å)", "Sb": "6 Pt (4 at 2.65 and 2 at 2.67 Å) and 4 Ba at 3.76 Å [2 more Ba at 4.17 Å]"}, "shortest_distances_of_other_pairs_Å": {"Ba–Si": 3.79}, "lowest_mixture_of_other_formulas": [{"formula": "Pt2Si", "space_group": "I4/mmm", "share_of_atoms": 0.3, "formation_energy_eV_per_atom": -0.769, "structure_is_from": "the Materials Project"}, {"formula": "BaPtSb", "space_group": "P-6m2", "share_of_atoms": 0.3, "formation_energy_eV_per_atom": -1.094, "structure_is_from": "the Materials Project"}, {"formula": "BaPt2", "space_group": "Fd-3m", "share_of_atoms": 0.2, "formation_energy_eV_per_atom": -0.863, "structure_is_from": "the Materials Project"}, {"formula": "BaPt5", "space_group": "P6/mmm", "share_of_atoms": 0.2, "formation_energy_eV_per_atom": -0.566, "structure_is_from": "the Materials Project"}], "energy_above_that_mixture_meV_per_atom": 39}, "structure": {"cell": {"a": 12.163, "b": 5.738, "c": 8.222, "beta": 128.26}, "sites": [["Ba", "4i", 0.2514, 0, 0.6895], ["Pt", "4i", 0.244, 0, 0.1335], ["Pt", "8j", 0.0395, 0.244, 0.8007], ["Si", "2a", 0, 0, 0], ["Sb", "2d", 0, 0.5, 0.5]], "relaxed_in": "r²SCAN", "before_relaxation": {"source": "a calculated one from the Alexandria database", "space_group": "C2/m", "cell": {"a": 12.254, "b": 5.8, "c": 8.27, "beta": 128.26}, "sites": [["Ba", "4i", 0.2495, 0, 0.6899], ["Pt", "4i", 0.2442, 0, 0.1321], ["Pt", "8j", 0.0379, 0.2452, 0.8002], ["Si", "2a", 0, 0, 0], ["Sb", "2d", 0, 0.5, 0.5]]}}, "notes_on_the_results": {"notes": ["The formation energy is relative to bcc Ba, fcc Pt, diamond Si and rhombohedral Sb.", "No lower state came from starting with parallel spins."]}, "run_times": {"relaxation_and_ground_state": ["The learned potential PET-MAD, first guess at the structure, which DFT may not use (10 atoms): 12 s on 4 vCPUs (AMD EPYC).", "Our DFT code, r²SCAN single point, 2 runs (10 atoms): 13 s (144 k-points, light settings) and 14 s (45 k-points, spin-polarised) on 4 vCPUs (AMD EPYC).", "Our DFT code, r²SCAN single point, 3 runs (10 atoms): from 10 s (144 k-points, spin-polarised, light settings) to 13 s (400 k-points) on 16 vCPUs (AMD EPYC), summing to 33 s.", "Our DFT code, r²SCAN relaxation (10 atoms, 180 k-points, 5 steps): 14 s on 16 vCPUs (AMD EPYC).", "Our DFT code, r²SCAN single point with band energies (10 atoms, 200 k-points, bands at 300 k-points): 19 s on 16 vCPUs (AMD EPYC).", "Our DFT code, r²SCAN single point with density of states (10 atoms, 75 k-points, 600-point k-mesh for the density of states): 13 s on 16 vCPUs (AMD EPYC).", "Our DFT code, r²SCAN+SOC single point with density of states (10 atoms, 75 k-points, 600-point k-mesh for the density of states): 46 s on 16 vCPUs (AMD EPYC).", "Together these used 36 vCPU-minutes."]}}